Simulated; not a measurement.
{"formula": "Li2MgPuO4", "space_group": "I-4m2", "property": "magnetic ground state among collinear orders", "method": {"name": "r²SCAN+U (U = 1 eV on Pu)", "program": "dft", "known_error": "Our tests don't give its error for the magnetic order of a compound of Np or Pu, and it can choose the wrong order, or give one to a crystal that really has none."}, "notes": ["The moments are spins alone, and a site's is that within a sphere whose radius is about 0.4 of its atom's shortest bond.", "A label such as O2 counts that element's sites, in the structure's order.", "The values with spin–orbit coupling rest on a further run, with no atom moved and the spins started along c. All the others leave it out. A small change in an actinide's spin doesn't show that the coupling matters little.", "The moments on plutonium are the spins alone, without the orbital moment, which opposes the spin and is usually as large or larger. The real moments on plutonium, and their order, may be quite different, or they may vanish.", "With spin–orbit coupling a gap in r²SCAN+U is usually too narrow, so it needn't be nearer the real one than the gap without."], "caution": "Some of these results are doubtful; see the notes after them.", "structure": {"cell": {"a": 4.433, "c": 8.948}, "sites": [["Li", "2a", 0, 0, 0], ["Li", "2c", 0, 0.5, 0.25], ["Mg", "2b", 0, 0, 0.5], ["Pu", "2d", 0, 0.5, 0.75], ["O", "4e", 0, 0, 0.2674], ["O", "4f", 0, 0.5, 0.5059]], "relaxed_in": "r²SCAN+U (U = 1 eV on Pu)", "starting_structure": "a calculated one from the Alexandria database"}, "values": {"magnetic_order": "antiferromagnetic", "kind_of_order_is_decided_in_this_method": true, "net_moment_μB_per_formula_unit": 0.0, "site_moments_μB": {"Pu": [3.53, -3.53], "O2": [0.04, -0.04]}, "with_spin_orbit": {"sizes_of_spin_moments_μB": {"Pu": 3.35}}, "without_it_on_the_same_k_points": {"sizes_of_spin_moments_μB": {"Pu": 3.53}}, "list_of_orders": [{"order": "the ground state's order (spins opposed in all of the Pu–Pu pairs at 4.43 Å, 1/3 at 5.46 Å and all at 5.50 Å)", "energy_meV_per_magnetic_atom": -4.8}, {"order": "spins opposed in all of the Pu–Pu pairs at 4.43 Å, 2/3 at 5.46 Å and none at 5.50 Å", "energy_meV_per_magnetic_atom": -4.3}, {"order": "spins opposed in half of the Pu–Pu pairs at 4.43 Å, 1/3 at 5.46 Å and all at 5.50 Å", "energy_meV_per_magnetic_atom": -2.8}, {"order": "spins opposed in half of the Pu–Pu pairs at 4.43 Å, 1/6 at 5.46 Å and half at 5.50 Å", "energy_meV_per_magnetic_atom": -2.3}, {"order": "parallel spins", "energy_meV_per_magnetic_atom": 0}]}, "ground_state": {"method": "r²SCAN+U", "program": "dft", "energy_above_hull_meV_per_atom": 97}, "notes_on_the_results": {"notes": ["By their coarse meshes of k-points, the list's energies can be several meV off.", "Spins are opposed in all of the Pu–Pu pairs at 4.43 Å and in half at 5.46 Å. The spins form alternating (110) layers, 3.1 Å apart. The pairs that O bridges at over 140° are Pu–O–Pu at 4.43 Å (172°), all opposed.", "This is the lowest state found from seven collinear starts. The list's distances and energies, per Pu, are from rougher runs with fewer k-points, on the structure relaxed from parallel spins. With the two compared states relaxed and with the full k-points, this state lies 4.5 meV per Pu below parallel spins. The list leaves out further states, from −2.3 up.", "An order of the f orbitals strains the crystal by up to 0.6% and shifts atoms by up to 0.02 Å, which is averaged out in the structure that is given.", "The electrons with a U may settle in several states, and this is the lowest that a search found in this cell. The orbitals with a U have less symmetry than the starting structure, and the atoms were free to follow. A run that starts from free atoms' orbitals, with high parallel spins, ends instead in another insulating state. That lies 5 meV per atom above the lowest state that a search of the orbitals finds, with both on a starting guess that a learned potential had relaxed and DFT hadn't."]}}